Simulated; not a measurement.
{"formula": "Cu2CdGeTeSe3", "space_group": "Cm", "property": "point defect", "of": {"defect": "F on Se's site", "site": ["Se", "2a", 0.8868, 0, 0.7536]}, "method": {"name": "DD-RSH-CAM supercell at one k-point, with the atoms held where r²SCAN+rVV10 left them after a search in PBEsol, and corrected for its size", "program": "VASP 6.6.1, with our DFT code for the band gap and the permittivities, and pydefect 0.10.1 for the correction", "known_error": "Seventeen donors' levels were 0.19 eV from measured ones on average, but the six deeper than 0.1 eV were 0.4 off and the worst 1.7."}, "notes": ["Those differ slightly, which adds to the error of any difference between the runs, and can by itself fail a check.", "Only the nearest neighbours are listed, so longer bonds may be left out.", "The remaining notes are on the crystal's structure and ground state.", "The ground state's two gaps alone don't show whether spin–orbit coupling has inverted the bands.", "r²SCAN+rVV10 puts Cu's and Ag's filled d levels too high, so such a compound's gap is typically 0.6 to 1.1 eV too narrow, and can close."], "caution": "Some of these results are doubtful; see the notes after them.", "structure": {"cell": {"a": 8.29, "b": 8.259, "c": 6.937, "beta": 125.91}, "sites": [["Cu", "4b", 0, 0.2365, 0], ["Cd", "2a", 0.4921, 0, 0.4749], ["Ge", "2a", 0.978, 0, 0.4824], ["Te", "2a", 0.3632, 0, 0.7678], ["Se", "2a", 0.8868, 0, 0.7536], ["Se", "4b", 0.3545, 0.2704, 0.2157]], "relaxed_in": "r²SCAN+rVV10", "starting_structure": "a calculated one from the Open Quantum Materials Database"}, "values": {"host_band_gap_eV": 1.06, "stable_charges": [1, -1], "transition_levels": [{"charges": "+1/-1", "above_valence_band_eV": 0.78, "below_conduction_band_eV": 0.28}]}, "ground_state": {"method": "r²SCAN+rVV10", "program": "our DFT code", "energy_above_hull_meV_per_atom": 17, "magnetic_order": "none"}, "notes_on_the_results": {"notes": ["Charges from +1 to −1 were calculated, in a supercell of 48 atoms whose images lie 10.8 Å apart. There, at one mean-value k-point, away from Γ, VASP relaxed twelve defect structures with PBEsol, and then, with r²SCAN+rVV10, the best at each charge that the defect held. A relaxation stops, often at its first step in the second functional, once it is predicted to gain under 4 meV more in the first or 8 meV in the second, and that gain is counted. One that runs out of steps may have up to 50 meV left. The size correction (after Kumagai and Oba) uses a static permittivity of 12.7 to 13.5 by axis, from our DFT code's perturbation theory with r²SCAN. That functional gives this crystal a direct gap of only 0.16 eV, so the permittivity is a rough one, from a coarse k-mesh that avoids the points of high symmetry. Of two sites it is on the one that is lowest at a charge of +1, by 0.34 eV in PBEsol. Its other charges were started only there, and on another site its levels may differ.", "VASP then ran DD-RSH-CAM on three of the defect's structures and on the perfect cell, with the atoms held. Those are the states that were stable in r²SCAN or might become so, and the hybrid hasn't tested any other charge. The valence-band top is the perfect cell's highest level, moved by r²SCAN's step from its k-point to the true top, and the gap of 1.1 eV is DD-RSH-CAM's by our DFT code. These values leave out spin–orbit coupling, which narrows the ground state's gap by 0.07 eV. DD-RSH-CAM's share of exact exchange falls from 100% at short range to 8% at long range, which is the inverse of the crystal's electronic permittivity, and is half way between at 0.4 Å. In our tests DD-RSH-CAM gives Cu₂O its measured gap, but makes those of CuCl, CuBr and CuI 0.5 to 0.8 eV too wide.", "As the Fermi level rises through the gap, the defect's charge goes from +1 to −1. (+1/−1) lies 0.78 eV above the valence-band top and 0.28 eV below the conduction-band bottom. It takes more than one electron at once (negative U), and there the charge 0 lies 0.27 eV higher by a hydrogen-like estimate.", "Counting from the valence-band top, the study from r²SCAN+rVV10's energies, in HSE06's gap of 0.8 eV, has (+1/−1) at 0.44 eV. That puts (+1/−1) 0.35 eV below HSE06's conduction-band bottom.", "At a charge of +1, it has 1 Ge at 1.84 Å and 1 Cd at 2.43 Å, where Se had 2 Cu at 2.40 Å, 1 Ge at 2.40 Å and 1 Cd at 2.65 Å (of which 2 Cu are now 3.72 Å away), and lies 1.0 Å off the site. At a charge of −1, it has 2 Cu at 2.13 Å and 1 Cd at 2.31 Å, where Se had 2 Cu at 2.40 Å, 1 Ge at 2.40 Å and 1 Cd at 2.65 Å (of which 1 Ge is now 2.99 Å away), and lies 0.8 Å off the site.", "At a charge of +1, DD-RSH-CAM leaves a force of 0.7 eV/Å, net of any in the perfect cell, on an atom, so that state might gain up to some tenths of an eV by relaxing."]}, "run_times": {"this_property": ["Our DFT code, r²SCAN DFPT permittivity and Born charges with their ground state (8 atoms, 200 k-points, 847-point k-mesh for the density and further k-points of its own for the field's response): 3.9 min on 16 vCPUs (AMD EPYC).", "Our DFT code, RPA@r²SCAN dielectric matrix at one q-point with its ground state (8 atoms, 4 k-points, 802 empty bands, 150 eV screening cutoff): 40 s on 16 vCPUs (AMD EPYC).", "Our DFT code, DD-RSH-CAM single point (8 atoms, 75 k-points): 2.6 min on 16 vCPUs (AMD EPYC).", "Our DFT code, DD-RSH-CAM's screened stand-in single point with band energies (8 atoms, 75 k-points, bands at 3 k-points): 2.3 min on 16 vCPUs (AMD EPYC).", "Our DFT code, r²SCAN single point, 2 runs (8 atoms): 12 s (60 k-points) and 26 s (200 k-points) on 4 vCPUs (AMD EPYC).", "Our DFT code, r²SCAN single point with band energies (8 atoms, 128 k-points, bands at 172 k-points): 19 s on 16 vCPUs (AMD EPYC).", "Our DFT code, r²SCAN single point with band energies (8 atoms, 128 k-points, bands at 15 k-points): 20 s on 4 vCPUs (AMD EPYC).", "Our DFT code, HSE06 single point with band energies, 2 runs (8 atoms, 75 k-points): 2.6 min (bands at 5 k-points) and 2.8 min (bands at 3 k-points) on 16 vCPUs (AMD EPYC).", "Our DFT code, HSE06 single point (8 atoms, 75 k-points): 73 s on 16 vCPUs (AMD EPYC).", "Our DFT code, r²SCAN single point with band energies (8 atoms, 100 k-points, bands at 4 k-points): 16 s on 4 vCPUs (AMD EPYC).", "Our DFT code, r²SCAN DFPT permittivity and Born charges with their ground state (8 atoms, 45 k-points): 3.2 min on 16 vCPUs (AMD EPYC).", "Our DFT code, r²SCAN DFPT Γ-point phonons with their ground state (8 atoms, 45 k-points): 16 min on 16 vCPUs (AMD EPYC).", "pydefect, finite-size charge corrections, 19 runs: 2 to 4 s each on 4 vCPUs (AMD EPYC), summing to 51 s.", "Its runs, timed or not, include those on the perfect crystal, and the semilocal search for the defect's structures."]}}